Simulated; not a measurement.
{"formula": "TaNb3V8", "space_group": "P3m1", "property": "orbital make-up of the electronic states", "method": {"name": "r²SCAN, with Löwdin's projections of the states", "program": "our DFT code", "known_error": "In our tests on 61 crystals, our DFT code and VASP agreed within 0.05 eV on a centre and 1 point on a share nine times in ten, but another choice of orbitals often changes a share by 10 to 60% of itself, and typically moves a centre by 0.1 eV, or by 0.3 for an early metal's d and 0.7 for a metal's p."}, "notes": ["Our DFT code projects the states on free atoms' orbitals, made orthogonal by Löwdin's method, and our own script averages over energy, so counts and shares are approximate.", "A shell's centre is the mean energy of the middle 80% of its filled states, over all its element's atoms, and its marks are the means around their 10% and 90% points. Its count includes its share of the bonds, so a formally empty shell has one too.", "Energies are from the Fermi level, and states are counted down to −17 eV. A shell may have gaps between its marks, so its centre is a mean and needn't be a level. Weight in a distant band can pull a mark far out, and the centre too.", "Densities of states are of both spins, and are converged to about 5%, except beside narrow peaks and in dips. Those at the Fermi level are averaged over about 0.1 eV, so beside a steep edge they take in its tail.", "The rest of the states lies in shells that aren't named, such as most elements' outer s, or in no orbital, as between the atoms. Most metals' empty p shells aren't projected on, so their neighbours' counts and shares take in part of that weight.", "These states are calculated without spin–orbit coupling, which would split Ta 5d."], "values": {"filled_shells": {"Ta 5d": {"electrons_per_atom": 4.0, "centre_eV": -1.54, "lower_mark_eV": -3.2, "upper_mark_eV": -0.4}, "Nb 4d": {"electrons_per_atom": 4.3, "centre_eV": -1.54, "lower_mark_eV": -3.2, "upper_mark_eV": -0.4}, "V 3d": {"electrons_per_atom": 4.0, "centre_eV": -1.29, "lower_mark_eV": -3.0, "upper_mark_eV": -0.3}}, "states_at_the_fermi_level_per_eV_per_atom": 0.85, "mean_states_per_eV_per_atom_in_ranges_from_the_fermi_level": {"−1.5 to 0 eV": 1.87, "−0.3 to 0 eV": 1.29, "0 to 0.3 eV": 0.61, "0 to 1.5 eV": 0.85}, "shares_at_the_fermi_level_percent": {"V 3d": 63, "Nb 4d": 13, "Ta 5d": 5, "the rest": 18}, "states_at_the_fermi_level_per_eV_per_atom_of_its_element": {"Ta 5d": 0.52, "Nb 4d": 0.45, "V 3d": 0.8}}, "structure": {"cell": {"a": 5.082, "c": 8.065}, "sites": [["Ta", "1a", 0, 0, 0], ["Nb", "1a", 0, 0, 0.3755], ["Nb", "1b", "1/3", "2/3", 0.4993], ["Nb", "1b", "1/3", "2/3", 0.8772], ["V", "1c", "2/3", "1/3", 0.4376], ["V", "1c", "2/3", "1/3", 0.9378], ["V", "3d", 0.4974, 0.5026, 0.1871], ["V", "3d", 0.8361, 0.1639, 0.6885]], "relaxed_in": "r²SCAN", "starting_structure": "a calculated one from the Open Quantum Materials Database"}, "ground_state": {"method": "r²SCAN", "program": "our DFT code", "energy_above_hull_meV_per_atom": 0, "magnetic_order": "none"}, "notes_on_the_results": {"notes": ["Within 1.5 eV of the Fermi level the density of states, per eV and atom and averaged over about 0.1 eV, is highest (2.40) at −1.10 eV. It stays above half of that from −1.63 to −0.08 eV, which reaches beyond those 1.5 eV. Within 1.5 eV of the Fermi level it is lowest (0.48) at +0.45 eV."]}, "run_times": {"this_property": ["Our DFT code, r²SCAN single point with density of states (12 atoms, 320 k-points, 1,800-point k-mesh for the density of states): 28 s on 16 vCPUs (AMD EPYC)."]}}